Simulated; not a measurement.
{"formula": "CaMnSe2", "space_group": "R-3m", "property": "effective masses", "method": {"name": "r²SCAN without spin–orbit coupling or phonons, as the bare bands' conductivity masses, averaged over each edge's carriers at 300 K", "program": "The DFT code and BoltzTraP2 26.3.1", "known_error": "We have no test on magnets, whose masses depend strongly on the functional."}, "notes": ["A carrier's mass is the harmonic mean over directions.", "The distance to the next band is the least at one k-point, among the states within 0.1 eV of the edge.", "The masses are averaged over magnetic domains.", "The moments are held in their order, which a real crystal may have lost at 300 K. Another order, even of nearly the same energy, can halve or double a heavy mass.", "The magnetic cell is 4 times as large as the crystal's primitive cell. That folds the bands, so the next band can be the same one, brought from another wavevector.", "The remaining notes are on the crystal's structure and ground state.", "r²SCAN can choose the wrong magnetic order, or give one to a crystal that really has none."], "caution": "The crystal's structure or ground state is in some doubt; see the notes after the results.", "structure": {"cell": {"a": 4.033, "c": 19.627}, "sites": [["Ca", "3a", 0, 0, 0], ["Mn", "3b", 0, 0, 0.5], ["Se", "6c", 0, 0, 0.2426]], "relaxed_in": "r²SCAN", "starting_structure": "a calculated one from the Materials Project"}, "values": {"electron_mass_mₑ": 0.71, "electron_masses_by_direction_mₑ": {"in the ab plane": 0.72, "along c": 0.68}, "electron_density_of_states_mass_mₑ": 1.4, "effective_density_of_conduction_states_at_300_K_per_cm3": 4.4e+19, "distance_to_the_next_conduction_band_of_its_spin_eV": 0.0, "hole_mass_mₑ": 0.89, "hole_masses_by_direction_mₑ": {"in the ab plane": 0.76, "along c": 1.4}, "hole_density_of_states_mass_mₑ": 1.9, "effective_density_of_valence_states_at_300_K_per_cm3": 6.5e+19, "distance_to_the_next_valence_band_of_its_spin_eV": 0.0}, "ground_state": {"method": "r²SCAN", "program": "dft", "energy_above_hull_meV_per_atom": 59, "magnetic_order": "antiferromagnetic"}, "notes_on_the_results": {"notes": ["Two bands of one spin meet at the conduction bottom, to within 5 meV.", "The remaining notes are on the crystal's structure and ground state.", "Without a U, the gap in r²SCAN of a compound with moments on an open d shell can be several times too narrow."]}, "run_times": {"this_property": ["r²SCAN single point with band energies, 6 runs (16 atoms, 128 k-points, spin-polarised): from 24 s (bands at 46 k-points) to 97 s (bands at 291 k-points) on 16 vCPUs (AMD EPYC), summing to 7.2 min.", "BoltzTraP2, band interpolation and Boltzmann transport (16 atoms, 16 bands, 727 irreducible k-points): 34 s on 4 vCPUs (AMD EPYC).", "Together these used 1.9 vCPU-hours."]}}